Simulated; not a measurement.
{"formula": "C9H7FO4", "space_group": "P-1", "property": "Bader charges", "method": {"name": "r²SCAN+rVV10, with Bader's analysis of the density", "program": "our DFT code", "known_error": "In our tests on over 100 crystals, our DFT code's and VASP's mean charges of an element differed by 0.01 e in the median, and by about 0.3 e at most, in perchlorates, where our DFT code's match a calculation with all the electrons."}, "notes": ["Sites are numbered by element in the order of the structure's list, and are given only where an element's atoms differ by 0.05 e or more.", "A Bader charge is not an oxidation state: in a salt it's usually smaller, and in an alloy it also counts how the atoms share the space.", "Our own script averages the atoms' charges, and gives any maximum of the density on a bond between two like atoms of a non-metal or metalloid to those atoms.", "The remaining notes are on the crystal's structure and ground state.", "In a crystal of molecules, the gap in r²SCAN+rVV10 was typically 35 to 45% narrower than by G₀W₀ in our tests."], "values": {"mean_charges_e": {"C": 0.48, "H": 0.18, "O": -1.21, "F": -0.69}, "charges_of_unlike_sites_e": {"C1": -0.01, "C2": 0.02, "C3": 0.53, "C4": -0.01, "C5": 1.68, "C6": 0.03, "C7": 0.41, "C8": -0.01, "C9": 1.66, "H1": 0.11, "H2": 0.05, "H3": 0.09, "H4": 0.1, "H5": 0.06, "H6": 0.15, "H7": 0.66, "O1": -1.22, "O2": -1.24, "O3": -1.23, "O4": -1.15}, "mean_basin_volumes_Å3": {"C": 8.8, "H": 5.2, "O": 16.4, "F": 14.3}}, "structure": {"cell": {"a": 7.385, "b": 7.102, "c": 8.171, "alpha": 98.04, "beta": 107.69, "gamma": 98.57}, "sites": [["C", "2i", -0.0056, 0.4435, 0.2785], ["C", "2i", 0.0605, 0.7027, 0.8715], ["C", "2i", 0.0759, 0.2759, 0.0441], ["C", "2i", 0.1778, 0.5603, 0.3427], ["C", "2i", 0.255, 0.8301, 0.9326], ["C", "2i", 0.2605, 0.3897, 0.1064], ["C", "2i", 0.2639, 0.0939, 0.468], ["C", "2i", 0.3116, 0.5325, 0.2568], ["C", "2i", 0.49, 0.3447, 0.682], ["H", "2i", 0.1124, 0.5336, 0.6591], ["H", "2i", 0.152, 0.1807, 0.4455], ["H", "2i", 0.2183, 0.6732, 0.4582], ["H", "2i", 0.2575, 0.0048, 0.3466], ["H", "2i", 0.2485, 0.0063, 0.5642], ["H", "2i", 0.3609, 0.3703, 0.0357], ["H", "2i", 0.4675, 0.9257, 0.8579], ["O", "2i", 0.3371, 0.8324, 0.8107], ["O", "2i", 0.3322, 0.9256, 0.0828], ["O", "2i", 0.3742, 0.3562, 0.7595], ["O", "2i", 0.4531, 0.2199, 0.5323], ["F", "2i", 0.0312, 0.1404, 0.899]], "relaxed_in": "r²SCAN+rVV10", "starting_structure": "a measured one from the Crystallography Open Database"}, "ground_state": {"method": "r²SCAN+rVV10", "program": "our DFT code", "energy_above_hull_meV_per_atom": 225, "magnetic_order": "none"}, "notes_on_the_results": {"notes": ["The remaining notes are on the crystal's structure and ground state.", "Its volume ends 11% smaller and its cell's b ends 6% shorter than in the measured structure from which it began. The calculation leaves out thermal and zero-point expansion."]}, "run_times": {"this_property": ["Our DFT code, r²SCAN+rVV10 single point with Bader charges (42 atoms, 120 k-points): 25 s on 16 vCPUs (AMD EPYC)."]}}